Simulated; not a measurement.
{"material": "amorphous SiO₂/largely crystalline HfO₂ with an oxide layer of 50% Dy and 50% Ge", "family": "dipole layers between amorphous silica and largely crystalline hafnia", "design": {"dopant": "Ge", "codopant": "Dy", "share": 50}, "added_cations_1e14_per_cm2": {"Dy": 3.63, "Ge": 3.63}, "method": "Learned potentials made this structure. NEP89 quenched the two films, and PET-MAD relaxed them, and then, with every mass set to 25 u, melted the middle of the stack at 5000 K, held it at 3200 K for 4.5 ps, cooled it to 1400 K in 9 ps and then to 100 K, and relaxed it. r²SCAN in our DFT code at 500 eV (PAW, Γ point, dipole correction) then relaxed it for up to 12 steps, towards 0.12 eV/Å. Atoms tagged 0 stayed where the potentials put them, and those tagged 2 moved as one body. The undoped stacks' and crystalline oxides' values were calculated beforehand in our DFT code, with the same PAW files. A threshold shift is the vacuum step of a blank, which is the same stack with a layer of HfO₂, less this stack's. The learned potential is poor for open 4f shells, so it melted Y in place of Dy, and only the DFT relaxation tells the two apart. There Dy is trivalent, with its 4f electrons held in the core, so their levels are left out of the gap.", "check_against_measurements": "This method missed its check: for six elements, differences between mean shifts were 0.32 V off, where 0.25 was allowed and predicting no change gives 0.44. That supports a large change's direction, and not its size. The other quantities are unchecked. Measured with Dy alone, in other stacks: about −0.25 V from a 1 nm cap, of which an unknown share reached the interface (Van Elshocht et al., Journal of Vacuum Science and Technology B 27, 209, 2009). No measured shift was compared for Ge.", "limits": "There is no silicon channel, gate metal or fixed charge, and the layer was put at the interface by hand. The potentials have no explicit long-range electrostatics. PET-MAD's energies favour large dipoles more than r²SCAN's do, so it probably exaggerates differences between layers. The slab's free faces can set its gap. The melt's height is fixed by an assumed volume for each oxide, which the added thickness mostly repeats.", "note": "This is one small glass. Its step scatters from glass to glass by 0.6 to 1.2 V, depending on the layer, so only the mean of many is a prediction. A state's shares are as our DFT code divides it among the atoms, and another division would give other shares.", "caution": "Some of these results are doubtful; see the notes after them.", "zero_of_the_shifts": "The blank only adds HfO₂ to HfO₂, which should shift nothing, yet its vacuum step lies 0.26 ± 0.05 V from that of the stack with no layer, for an unknown cause. So the zero of these shifts is unsure by about that much, and those from the blank were mostly more negative than the measured ones. This layer's mean shift is negative from the blank and positive from the stack with no layer, so the calculation doesn't show which way it moves a threshold.", "threshold_shift_of_all_cells_V": {"mean": -0.188, "standard_error": 0.068, "cells": 127, "mean_from_the_stack_with_no_layer": 0.074}, "r2SCAN": {"vacuum_step_hafnia_less_silica_eV": -1.648, "slab_gap_eV": 4.162, "highest_filled_state_shares": {"Si": 0.0, "O": 0.95, "Hf": 0.05, "Ge": 0.0, "Dy": 0.0}, "lowest_empty_state_shares": {"Si": 0.02, "O": 0.52, "Hf": 0.33, "Ge": 0.1, "Dy": 0.03}, "threshold_shift_V": -0.205, "largest_force_left_eV_per_angstrom": 0.098, "dopants": {"Dy": {"effective_coordination_number": 4.84, "oxygen_bond_angstrom": 2.258, "share_of_its_oxygens_on_Si": 0.37, "share_of_its_oxygens_on_Hf": 0.63}, "Ge": {"effective_coordination_number": 4.68, "oxygen_bond_angstrom": 1.816, "share_of_its_oxygens_on_Si": 0.26, "share_of_its_oxygens_on_Hf": 0.68}}, "Si_O_Si_bridges": 42, "oxygens_on_one_Si": 12, "O_O_bonds": 0}, "structure_from_the_learned_potentials": {"cell_angstrom": [10.5, 10.5, 29.0], "elements": "Si Si Si O O O O O Si O O O O O O O O O Si O Si O O O Si O O O O O Si O Si O O Si Si O Si Si Si O O O Si O O O Si O O Si O Si Si O O O O O O O O Si O O O Si Si O Si Si Hf O O Hf Hf O Hf O O O O O O Hf O Hf O Hf Hf O O Hf Hf O O O O Hf O O Hf O O O O Hf Hf Hf O Hf O O O O O Hf O O O O O Hf O Hf Hf O Hf O O O Hf O Hf O O O O O Hf O O O O Ge Dy Dy O O O O O O O O Ge Ge O Dy O Dy O O Ge O", "tags": "1010001100100101101101001010101101011000111101100110110100011001010110001221222122211212222212121222111211211122111121211121212211112222212111211111111111111111111111", "positions_angstrom": [[5.34, 7.001, 10.935], [5.356, 6.507, 5.804], [5.462, 1.736, 9.141], [4.18, 5.397, 5.643], [1.628, 4.806, 5.572], [1.114, 8.47, 7.738], [4.604, 2.786, 10.039], [4.956, 3.53, 13.68], [8.049, 5.33, 6.016], [6.78, 2.412, 8.469], [9.824, 0.823, 12.769], [6.089, 2.103, 5.952], [2.906, 4.525, 7.868], [3.039, 2.589, 12.099], [0.042, 10.028, 5.94], [7.616, 1.83, 11.579], [4.202, 7.7, 11.922], [6.75, 5.894, 5.211], [3.385, 5.487, 9.156], [7.928, 0.59, 14.576], [1.043, 8.726, 6.146], [5.517, 8.085, 9.707], [2.514, 9.02, 5.587], [9.442, 9.755, 8.272], [0.542, 2.099, 9.314], [4.476, 9.098, 7.49], [0.656, 9.25, 10.28], [7.927, 3.803, 6.525], [1.959, 9.509, 12.647], [8.487, 1.21, 6.721], [9.803, 4.497, 10.722], [0.273, 3.658, 9.665], [0.017, 8.71, 8.896], [9.942, 5.751, 11.68], [3.513, 2.834, 5.931], [3.064, 3.003, 10.507], [9.223, 1.774, 11.572], [0.571, 7.324, 5.486], [4.574, 1.642, 6.304], [4.758, 7.742, 8.324], [4.24, 2.17, 13.123], [2.092, 1.927, 9.775], [5.914, 0.51, 10.111], [5.333, 1.131, 12.571], [0.358, 5.767, 5.925], [9.936, 1.301, 10.216], [7.4, 9.86, 12.16], [5.62, 6.753, 7.387], [9.351, 6.058, 8.451], [2.636, 4.561, 10.311], [8.773, 4.998, 9.535], [4.083, 9.208, 5.91], [4.76, 5.708, 10.059], [2.836, 7.944, 12.746], [9.804, 0.37, 7.144], [9.71, 7.382, 9.28], [4.896, 7.964, 5.185], [0.142, 5.61, 7.546], [4.504, 1.344, 7.908], [9.803, 8.625, 12.547], [2.91, 7.552, 14.264], [0.369, 1.413, 7.848], [4.37, 0.25, 5.486], [2.747, 3.94, 17.207], [9.456, 5.36, 5.19], [1.599, 7.297, 11.868], [3.315, 7.041, 8.491], [0.755, 8.693, 11.789], [6.543, 0.605, 11.61], [8.207, 6.273, 7.337], [3.06, 4.377, 6.244], [7.349, 2.369, 6.933], [6.993, 9.798, 15.925], [9.896, 5.109, 23.759], [6.4, 7.916, 23.814], [1.212, 7.716, 19.023], [1.15, 9.067, 23.383], [9.898, 10.358, 23.76], [8.147, 3.816, 23.388], [10.433, 2.398, 15.449], [1.148, 7.597, 21.992], [1.147, 5.072, 21.801], [2.897, 5.109, 23.754], [7.129, 7.959, 16.852], [10.328, 9.956, 14.943], [2.898, 1.233, 22.284], [9.761, 1.087, 20.217], [8.15, 9.066, 23.387], [6.395, 2.666, 23.815], [6.397, 1.23, 22.289], [1.148, 3.817, 23.382], [8.146, 2.345, 22.001], [7.953, 5.811, 17.995], [2.899, 6.483, 22.284], [7.935, 4.684, 19.633], [4.656, 10.322, 21.802], [6.312, 6.151, 20.038], [2.899, 7.919, 23.81], [4.654, 5.073, 21.803], [4.648, 3.816, 23.385], [3.308, 4.331, 18.711], [2.584, 6.421, 20.24], [1.094, 4.489, 19.681], [8.149, 7.596, 21.998], [0.536, 8.126, 17.149], [6.629, 3.338, 19.259], [8.147, 5.069, 21.804], [4.245, 6.094, 19.18], [7.228, 5.986, 16.103], [10.412, 2.571, 17.496], [4.651, 7.597, 21.996], [9.896, 1.23, 22.287], [7.891, 8.204, 19.495], [7.759, 10.479, 17.767], [5.456, 6.261, 17.539], [10.394, 9.197, 19.606], [8.147, 10.32, 21.805], [4.027, 0.761, 16.203], [6.398, 5.107, 23.761], [10.488, 6.242, 19.804], [5.009, 9.456, 15.809], [2.985, 2.422, 16.78], [1.146, 10.322, 21.8], [8.482, 10.023, 19.69], [9.901, 7.918, 23.81], [4.41, 10.093, 19.726], [4.652, 9.067, 23.385], [1.146, 2.346, 21.993], [1.155, 0.446, 19.667], [5.123, 8.267, 19.097], [1.235, 2.465, 19.112], [6.053, 1.353, 16.13], [6.4, 6.48, 22.288], [4.649, 2.347, 21.995], [9.897, 6.481, 22.286], [6.399, 10.357, 23.763], [2.9, 10.359, 23.753], [6.496, 0.61, 19.99], [2.896, 2.669, 23.808], [0.338, 0.519, 17.639], [6.608, 1.689, 18.15], [3.02, 1.029, 20.281], [9.898, 2.668, 23.812], [2.251, 10.213, 15.922], [9.714, 3.838, 19.258], [6.691, 7.378, 18.575], [3.968, 7.462, 16.078], [8.444, 6.695, 12.874], [4.696, 0.74, 18.136], [8.36, 5.263, 14.668], [8.403, 2.555, 17.251], [3.475, 4.829, 15.997], [7.941, 8.538, 14.447], [6.652, 6.649, 11.75], [2.875, 6.959, 17.88], [3.44, 1.431, 14.307], [0.637, 9.683, 16.469], [8.732, 9.867, 13.487], [2.51, 9.332, 19.255], [8.147, 2.751, 15.124], [5.516, 6.2, 14.864], [1.185, 0.978, 14.15], [1.16, 4.34, 17.407], [6.371, 4.031, 16.046], [4.979, 4.539, 15.099], [9.553, 3.323, 11.875]]}, "structure_after_r2SCAN": {"cell_angstrom": [10.5, 10.5, 29.0], "elements": "Si Si Si O O O O O Si O O O O O O O O O Si O Si O O O Si O O O O O Si O Si O O Si Si O Si Si Si O O O Si O O O Si O O Si O Si Si O O O O O O O O Si O O O Si Si O Si Si Hf O O Hf Hf O Hf O O O O O O Hf O Hf O Hf Hf O O Hf Hf O O O O Hf O O Hf O O O O Hf Hf Hf O Hf O O O O O Hf O O O O O Hf O Hf Hf O Hf O O O Hf O Hf O O O O O Hf O O O O Ge Dy Dy O O O O O O O O Ge Ge O Dy O Dy O O Ge O", "tags": "1010001100100101101101001010101101011000111101100110110100011001010110001221222122211212222212121222111211211122111121211121212211112222212111211111111111111111111111", "positions_angstrom": [[5.388, 6.924, 10.89], [5.356, 6.507, 5.804], [5.492, 1.685, 9.127], [4.18, 5.397, 5.643], [1.628, 4.806, 5.572], [1.114, 8.47, 7.738], [4.659, 2.7, 10.082], [5.079, 3.182, 13.566], [8.049, 5.33, 6.016], [6.78, 2.412, 8.469], [9.821, 0.712, 12.732], [6.089, 2.103, 5.952], [2.906, 4.525, 7.868], [3.047, 2.434, 12.066], [0.042, 10.028, 5.94], [7.61, 1.663, 11.575], [4.264, 7.588, 11.908], [6.75, 5.894, 5.211], [3.393, 5.47, 9.15], [7.889, 0.32, 14.468], [1.043, 8.726, 6.146], [5.533, 8.054, 9.704], [2.514, 9.02, 5.587], [9.442, 9.755, 8.272], [0.582, 2.056, 9.314], [4.476, 9.098, 7.49], [0.697, 9.243, 10.258], [7.927, 3.803, 6.525], [1.986, 9.323, 12.632], [8.487, 1.21, 6.721], [9.824, 4.42, 10.692], [0.314, 3.61, 9.658], [0.017, 8.71, 8.896], [10.04, 5.65, 11.656], [3.513, 2.834, 5.931], [3.107, 2.939, 10.498], [9.218, 1.679, 11.546], [0.571, 7.324, 5.486], [4.574, 1.642, 6.304], [4.758, 7.742, 8.324], [4.261, 1.885, 13.01], [2.14, 1.884, 9.728], [5.989, 0.4, 9.984], [5.302, 0.811, 12.429], [0.358, 5.767, 5.925], [9.988, 1.244, 10.212], [7.464, 9.664, 12.016], [5.62, 6.753, 7.387], [9.351, 6.058, 8.451], [2.693, 4.501, 10.316], [8.804, 4.964, 9.516], [4.083, 9.208, 5.91], [4.797, 5.655, 9.995], [2.853, 7.762, 12.662], [9.804, 0.37, 7.144], [9.711, 7.38, 9.284], [4.896, 7.964, 5.185], [0.142, 5.61, 7.546], [4.504, 1.344, 7.908], [9.847, 8.459, 12.448], [2.855, 7.249, 14.146], [0.369, 1.413, 7.848], [4.37, 0.25, 5.486], [2.723, 3.546, 17.032], [9.456, 5.36, 5.19], [1.67, 7.18, 11.672], [3.315, 7.041, 8.491], [0.801, 8.558, 11.709], [6.578, 0.403, 11.498], [8.207, 6.273, 7.337], [3.06, 4.377, 6.244], [7.349, 2.369, 6.933], [6.972, 9.463, 15.781], [9.864, 4.593, 23.612], [6.368, 7.4, 23.668], [1.165, 7.289, 18.848], [1.118, 8.551, 23.236], [9.866, 9.843, 23.613], [8.115, 3.3, 23.241], [10.41, 2.127, 15.342], [1.116, 7.081, 21.846], [1.114, 4.557, 21.654], [2.865, 4.593, 23.608], [7.066, 7.621, 16.708], [10.323, 9.703, 14.801], [2.866, 0.717, 22.138], [9.731, 0.634, 20.07], [8.118, 8.55, 23.241], [6.363, 2.15, 23.668], [6.365, 0.714, 22.143], [1.115, 3.301, 23.236], [8.114, 1.829, 21.854], [7.936, 5.449, 17.839], [2.867, 5.967, 22.138], [7.949, 4.313, 19.477], [4.624, 9.806, 21.655], [6.276, 5.719, 19.891], [2.867, 7.403, 23.663], [4.621, 4.557, 21.656], [4.616, 3.301, 23.238], [3.363, 3.901, 18.502], [2.521, 5.893, 20.073], [1.096, 4.073, 19.538], [8.117, 7.08, 21.852], [0.531, 7.751, 16.964], [6.674, 2.942, 19.131], [8.115, 4.554, 21.658], [4.215, 5.682, 19.013], [7.217, 5.668, 15.963], [10.387, 2.189, 17.385], [4.618, 7.081, 21.85], [9.864, 0.715, 22.141], [7.852, 7.774, 19.351], [7.724, 10.096, 17.639], [5.433, 5.858, 17.383], [10.361, 8.769, 19.416], [8.115, 9.805, 21.658], [4.015, 0.401, 16.065], [6.365, 4.591, 23.615], [10.431, 5.811, 19.694], [4.99, 9.108, 15.665], [2.844, 2.007, 16.62], [1.114, 9.806, 21.654], [8.437, 9.587, 19.538], [9.869, 7.402, 23.664], [4.382, 9.68, 19.571], [4.62, 8.551, 23.239], [1.114, 1.83, 21.847], [1.124, 0.013, 19.512], [5.086, 7.859, 18.94], [1.218, 2.06, 19.01], [6.023, 1.011, 16.018], [6.367, 5.964, 22.142], [4.616, 1.831, 21.849], [9.865, 5.966, 22.14], [6.366, 9.841, 23.617], [2.867, 9.843, 23.607], [6.458, 0.182, 19.864], [2.864, 2.153, 23.662], [0.325, 0.135, 17.49], [6.582, 1.302, 18.022], [2.989, 0.575, 20.135], [9.866, 2.152, 23.665], [2.254, 9.849, 15.784], [9.701, 3.442, 19.074], [6.644, 6.967, 18.427], [3.954, 7.128, 15.931], [8.471, 6.511, 12.815], [4.658, 0.364, 18.005], [8.355, 5.013, 14.522], [8.379, 2.141, 17.107], [3.459, 4.413, 15.815], [7.963, 8.294, 14.31], [6.704, 6.524, 11.669], [2.854, 6.557, 17.733], [3.465, 1.138, 14.193], [0.635, 9.318, 16.299], [8.755, 9.666, 13.372], [2.474, 8.883, 19.116], [8.154, 2.454, 14.989], [5.481, 5.874, 14.724], [1.198, 0.766, 14.088], [1.151, 3.974, 17.293], [6.396, 3.704, 15.92], [4.998, 4.203, 14.969], [9.473, 3.246, 11.811]]}, "notes_on_the_results": {"known_limit": "Where our DFT code holds a lanthanide's 4f shell in the core, it uses pslibrary's PAW files with an added f projector. That projector was set by agreement with VASP, so a repeat in VASP isn't wholly independent. "}, "run_times": ["melt and quench of 2 cells with the learned potential PET-MAD, 64 runs (166 atoms): 1,964 to 5,375 s each on 4 vCPUs (AMD EPYC, Intel Xeon).", "r²SCAN relaxation in our DFT code, 128 runs (166 atoms): 105 to 1,311 s each on 16 vCPUs (AMD EPYC, Intel Xeon).", "HSE06 single point in our DFT code, 4 runs (166 atoms): 472 to 553 s each on 16 vCPUs (AMD EPYC)."]}